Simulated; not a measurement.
{"conductor": "W (bcc)", "boundary": "Σ17 (530)[001] symmetric tilt boundary", "disorientation_deg": 28.1, "series": ["The resistance of grain boundaries in W (bcc): symmetric tilt about [001]", "The resistance of the Σ17 (530)[001] symmetric tilt boundary in cubic conductors"], "method": "Landauer transmission at zero bias between two semi-infinite perfect crystals, from plane-wave PAW DFT in our DFT code, in r²SCAN, PBEsol, LAK (the meta-GGA of Lebeda, Aschebrock and Kümmel) and PBEsol+SOC (with spin–orbit coupling), all on one structure. The junction's potential comes from a slab of 92 atoms, with about 15 Å or more of each crystal, k-points that span 38 Å or more, a Gaussian smearing of 0.1 eV and no search for lower electronic states. The program then solved that slab again with Fermi–Dirac occupations at 300 K, on k-points that it chose for an error of 1% in the resistance (146 inequivalent ones in r²SCAN, where the table of runs counts the first run's). Each crystal's potential comes from a bulk run of its own. The plane waves fade out smoothly around 330 eV in r²SCAN, 330 eV in PBEsol, 570 eV in LAK and 330 eV in PBEsol+SOC. The conductance per area, G, is averaged over the electrons' energies at 300 K, with the atoms at rest, and is summed over 1,647 inequivalent k-points in r²SCAN, which the program refined. With G₁ and G₂ the perfect crystals' ballistic conductances, the specific resistance is 1/G − (1/G₁ + 1/G₂)/2, a formula that takes the arriving electrons' directions to be randomised. 1 fΩ m² is 10⁻¹⁵ Ω m².", "structure_found_by": "The clean boundary is flat, ordered and at 0 K. 1,990 trials on interatomic potentials, ranked by the learned potential PET-MAD, proposed its forms. r²SCAN relaxed the best in a periodic bicrystal, whose boundaries are about 13 Å apart, and this is the lowest that ended soundly, or the simplest that ties with it. It was then set between two perfect crystals at r²SCAN's lattice, which were held at the offset of that bicrystal's grains, and r²SCAN relaxed the 20 Å between them again, in a slab with about 7 Å or more of each.", "tests": "On 15 ordered grain boundaries in 11 conductors, 25 Å of each crystal in the slab changed the resistance by at most 0.5%. Relaxing a region about 10 Å thicker around each of those boundaries changed its resistance by at most 2%. As a second code, SIESTA with TBtrans repeated 200 of our smaller ordered boundaries in PBEsol, on the same structures and by the same formula. Of those, 95 had a guest, and 183 were drawn at random. It gave no result on 2 more. Our DFT code's whole resistance differed from SIESTA's by a median 1.3%, and by at most 20%.", "lab_check": "This method missed its lab check. As a share of what measured polycrystals show for each boundary crossed, which is itself uncertain by up to twofold, the median resistance of clean coincidence boundaries was about 90% in Al, 20% in Cu and 20% in Ni. Against less certain measurements it was about 50% in Au and 80% in Mo. Aluminium's coherent twin resisted 9 times as much as in its one measurement, in each of two programs. Earlier studies by this method missed too, as real boundaries in bulk metals resisted more than the calculated ones.", "doubts": ["Some of these results are doubtful; see the notes after them."], "results": {"r²SCAN": {"specific_resistance_fOhm_m2": 1.54, "conductance_per_fOhm_m2": 0.3659, "perfect_crystal's_ballistic_conductance_per_fOhm_m2": 0.84, "percent_of_channels_reflected": 56.5, "program's_estimate_of_the_k_sum's_error_in_the_conductance_percent": 0.7}, "PBEsol": {"specific_resistance_fOhm_m2": 1.39, "conductance_per_fOhm_m2": 0.4036, "perfect_crystal's_ballistic_conductance_per_fOhm_m2": 0.923, "percent_of_channels_reflected": 56.3, "program's_estimate_of_the_k_sum's_error_in_the_conductance_percent": 0.7}, "LAK": {"specific_resistance_fOhm_m2": 1.77, "conductance_per_fOhm_m2": 0.3188, "perfect_crystal's_ballistic_conductance_per_fOhm_m2": 0.734, "percent_of_channels_reflected": 56.6, "program's_estimate_of_the_k_sum's_error_in_the_conductance_percent": 0.7}, "PBEsol+SOC": {"specific_resistance_fOhm_m2": 1.63, "conductance_per_fOhm_m2": 0.3441, "perfect_crystal's_ballistic_conductance_per_fOhm_m2": 0.783, "percent_of_channels_reflected": 56.1, "program's_estimate_of_the_k_sum's_error_in_the_conductance_percent": 0.8}}, "range_across_methods_as_percent_of_their_mean": 24.0, "resistivity_that_one_such_boundary_across_a_line_every_10_nm_would_add_uOhm_cm": {"r²SCAN": 15.4, "PBEsol": 13.9, "LAK": 17.7, "PBEsol+SOC": 16.3}, "copper_calculated_likewise": {"boundary": "Σ5 (210)[001] symmetric tilt boundary", "specific_resistance_fOhm_m2": {"r²SCAN": 0.142, "PBEsol": 0.14, "LAK": 0.146}, "this_boundary's_over_that": {"r²SCAN": 11, "PBEsol": 9.9, "LAK": 12}}, "the_boundary": {"about": "In r²SCAN, for the clean boundary in the periodic bicrystal. A bond joins atoms within 3.83 Å. An atom is disturbed if its neighbours lie, as a root mean square, over a tenth of the shortest bond from their places in either grain.", "lattice_constants_A": [3.169, 3.169, 3.169], "energy_J_m2": 2.791, "excess_volume_A3_per_A2": 0.29, "repeat's_area_A2": 29.3, "the_boundary's_plane_is": "a glide plane", "disturbed_atoms_per_nm2": 34.2, "net_bonds_missing_per_nm2": 6.8, "shortest_distances_A": {"bicrystal": {"W–W": 2.49}, "bulk": {"W–W": 2.74}}}, "its_electrons": {"method": "r²SCAN", "percent_reflected_at_0.15_eV_below_the_Fermi_level_at_it_and_0.15_eV_above": [54, 56, 60], "least_and_most_Bader_charge_e": {"between_the_crystals": {"W": [-0.07, 0.09]}, "in_the_lower_crystal": {"W": 0.01}}}, "structure": {"repeat_in_the_plane_A": [[3.169, 0.0, 0.0], [-1.5845, 9.2391, 0.0]], "lower_crystal": {"fills_the_heights_below_A": 3.406, "vectors_A": [[3.169, 0.0, 0.0], [1.5845, 9.2391, 0.0], [1.5845, 2.1739, 0.5435]], "atoms_A": [["W", 0.396, 5.842, 6.395]]}, "atoms_between_A": [["W", 0.396, 4.21, 3.672], ["W", 1.982, 6.384, 4.222], ["W", 0.398, 8.556, 4.764], ["W", 0.396, 1.49, 5.307], ["W", 1.977, 3.661, 5.855], ["W", 0.393, 5.836, 6.388], ["W", -1.185, 8.008, 6.947], ["W", 1.984, 0.946, 7.475], ["W", 0.388, 3.112, 8.03], ["W", 1.974, 5.292, 8.557], ["W", 0.418, 7.457, 9.112], ["W", 0.424, 0.416, 9.636], ["W", 1.928, 2.561, 10.23], ["W", 0.321, 4.764, 10.68], ["W", -1.1, 6.921, 11.363], ["W", 0.547, 9.094, 11.716], ["W", 0.152, 2.113, 12.584], ["W", 1.699, 4.34, 12.784], ["W", -0.678, 8.96, 13.882], ["W", 0.944, 6.732, 14.082], ["W", -0.246, 4.474, 14.95], ["W", 1.277, 2.301, 15.303], ["W", 2.698, 0.144, 15.987], ["W", -0.449, 7.18, 16.436], ["W", 1.216, 5.036, 17.03], ["W", -0.374, 2.837, 17.554], ["W", 1.182, 0.672, 18.109], ["W", 1.18, 7.731, 18.636], ["W", -0.393, 5.566, 19.192], ["W", 1.192, 3.388, 19.72], ["W", 2.77, 1.217, 20.279], ["W", -0.399, 8.281, 20.811], ["W", 1.189, 6.11, 21.36], ["W", -0.394, 3.936, 21.903], ["W", 1.189, 1.765, 22.445], ["W", 1.188, 8.83, 22.994]], "upper_crystal": {"fills_the_heights_above_A": 23.261, "vectors_A": [[-3.169, 0.0, 0.0], [-1.5845, -9.2391, 0.0], [-1.5845, -2.1739, 0.5435]], "atoms_A": [["W", 1.188, 3.397, 19.728]]}}, "notes_on_the_results": {"doubts": ["In the transmission's longer slab r²SCAN leaves a force of 0.13 eV/Å on a relaxed atom."]}, "run_times": ["r²SCAN relaxation between two leads, in our DFT code (62 atoms): 14 s on one H200.", "r²SCAN transmission in our DFT code (92 atoms): 189 s on one H200.", "PBEsol transmission in our DFT code (92 atoms): 193 s on one H200.", "LAK transmission in our DFT code (92 atoms): 311 s on one H200.", "PBEsol+SOC transmission in our DFT code (92 atoms): 938 s on one H200."]}